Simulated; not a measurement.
{"series": "Ir adatoms on W(110), under strain", "what_changes": "the biaxial strain", "about": "These values are gathered from the members' own records, and the series may have further members that aren't given here. A pair of members is compared in the methods that have both. The methods disagree on it if two put it in opposite orders, each by more than any stated margin, and it's otherwise too close to tell if one is within that margin. Signs are counted likewise. A percentage is null where the mean size is within the margin. Agreement between methods doesn't show that they're right.", "quantities": [{"quantity": "barrier for hopping, in the easiest direction, in eV", "methods_and_checks": [{"for": ["3% of biaxial compression", "1.5% of biaxial compression", "1.5% of biaxial tension", "3% of biaxial tension"], "about": "Plane-wave PAW in the DFT code. Sites and paths were searched on a learned potential that was corrected to each member's first method, and were converged in every semilocal one, while any hybrid's values are single points. A barrier for hopping is the highest saddle on the lowest route that was found from the adatom's lowest site to a copy of it, less that site's energy. On flat faces, mostly of metals, r²SCAN+rVV10's barriers have a median error of 26% against 87 measurements, which misses our mark of 20%. No strained, capped, alloyed or partly covered metal was among them."}, {"for": ["no strain"], "about": "Plane-wave PAW in the DFT code. Sites and paths were searched on a learned potential that was corrected to each member's first method, and were converged in every semilocal one, while any hybrid's values are single points. A barrier for hopping is the highest saddle on the lowest route that was found from the adatom's lowest site to a copy of it, less that site's energy. On flat faces, mostly of metals, r²SCAN+rVV10's barriers have a median error of 26% against 87 measurements, which misses our mark of 20%."}], "members": [{"member": "3% of biaxial compression", "r²SCAN+rVV10": 0.987, "PBEsol": 0.957, "RPBE": 0.886}, {"member": "1.5% of biaxial compression", "r²SCAN+rVV10": 0.96, "PBEsol": 0.933, "RPBE": 0.858}, {"member": "no strain", "r²SCAN+rVV10": 0.925, "PBEsol": 0.911, "RPBE": 0.829}, {"member": "1.5% of biaxial tension", "r²SCAN+rVV10": 0.893, "PBEsol": 0.892, "RPBE": 0.802}, {"member": "3% of biaxial tension", "r²SCAN+rVV10": 0.867, "PBEsol": 0.88, "RPBE": 0.779}], "agreement": {"margin": 0.02, "all methods": {"on_each_member's_sign": {"agree": 5, "disagree": 0}, "on_each_pair's_order": {"agree": 8, "disagree": 0, "too_close_to_tell": 2}}, "PBEsol against r²SCAN+rVV10": {"on_each_member's_sign": {"agree": 5, "disagree": 0}, "on_each_pair's_order": {"agree": 8, "disagree": 0, "too_close_to_tell": 2}, "mean_difference": -0.0118, "mean_absolute_difference_as_percent_of_the_mean_size": 1.8, "mean_absolute_difference_in_changes_between_members_as_percent_of_their_mean_size": 36.5}, "RPBE against r²SCAN+rVV10": {"on_each_member's_sign": {"agree": 5, "disagree": 0}, "on_each_pair's_order": {"agree": 10, "disagree": 0}, "mean_difference": -0.0956, "mean_absolute_difference_as_percent_of_the_mean_size": 10.3, "mean_absolute_difference_in_changes_between_members_as_percent_of_their_mean_size": 12.4}}}, {"quantity": "adsorption energy, in eV", "methods_and_checks": ["Plane-wave PAW in the DFT code. Sites and paths were searched on a learned potential that was corrected to each member's first method, and were converged in every semilocal one, while any hybrid's values are single points. An adsorption energy is from the clean slab and the free atom, and is negative where the atom binds. Against 26 measured adsorption energies of metal atoms, nearly all on metals, r²SCAN+rVV10's median error is 26% (0.53 eV; always guessing the measured median gives 15%), and it binds too strongly in 21. That misses our mark of 10%."], "members": [{"member": "3% of biaxial compression", "r²SCAN+rVV10": -7.735, "PBEsol": -8.39, "RPBE": -6.985}, {"member": "1.5% of biaxial compression", "r²SCAN+rVV10": -7.818, "PBEsol": -8.465, "RPBE": -7.044}, {"member": "no strain", "r²SCAN+rVV10": -7.855, "PBEsol": -8.526, "RPBE": -7.085}, {"member": "1.5% of biaxial tension", "r²SCAN+rVV10": -7.889, "PBEsol": -8.572, "RPBE": -7.12}, {"member": "3% of biaxial tension", "r²SCAN+rVV10": -7.904, "PBEsol": -8.593, "RPBE": -7.126}], "agreement": {"margin": 0.02, "all methods": {"on_each_member's_sign": {"agree": 5, "disagree": 0}, "on_each_pair's_order": {"agree": 9, "disagree": 0, "too_close_to_tell": 1}}, "PBEsol against r²SCAN+rVV10": {"on_each_member's_sign": {"agree": 5, "disagree": 0}, "on_each_pair's_order": {"agree": 9, "disagree": 0, "too_close_to_tell": 1}, "mean_difference": -0.669, "mean_absolute_difference_as_percent_of_the_mean_size": 8.5, "mean_absolute_difference_in_changes_between_members_as_percent_of_their_mean_size": 27.4}, "RPBE against r²SCAN+rVV10": {"on_each_member's_sign": {"agree": 5, "disagree": 0}, "on_each_pair's_order": {"agree": 9, "disagree": 0, "too_close_to_tell": 1}, "mean_difference": 0.768, "mean_absolute_difference_as_percent_of_the_mean_size": 9.8, "mean_absolute_difference_in_changes_between_members_as_percent_of_their_mean_size": 14.9}}}]}